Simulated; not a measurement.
{"formula": "Na4GaRh3S8", "space_group": "R-3m", "property": "orbital make-up of the electronic states", "method": {"name": "r²SCAN, with Löwdin's projections of the states", "program": "our DFT code", "known_error": "In our tests on 61 crystals, our DFT code and VASP agreed within 0.05 eV on a centre and 1 point on a share nine times in ten, but another choice of orbitals often changes a share by 10 to 60% of itself, and typically moves a centre by 0.1 eV, or by 0.3 for an early metal's d and 0.7 for a metal's p."}, "notes": ["Our DFT code projects the states on free atoms' orbitals, made orthogonal by Löwdin's method, and our own script averages over energy, so counts and shares are approximate.", "A shell's centre is the mean energy of the middle 80% of its filled states, over all its element's atoms, and its marks are the means around their 10% and 90% points. Its count includes its share of the bonds, so a formally empty shell has one too.", "Energies are from the valence-band top, and states are counted down to −12 eV, or −17 for Ga 4s, Ga 4p and S 3p. A shell may have gaps between its marks, so its centre is a mean and needn't be a level. Weight in a distant band can pull a mark far out, and the centre too.", "The shares of the highest filled and the lowest empty state are means over any states that are degenerate with them. Those within 0.3 eV can differ, since a flatter band nearby can outweigh that state.", "The rest of the states lies in shells that aren't named, such as most elements' outer s, or in no orbital, as between the atoms. Most metals' empty p shells aren't projected on, so their neighbours' counts and shares take in part of that weight.", "The remaining notes are on the crystal's structure and ground state.", "The gap in r²SCAN is typically 20 to 30% too narrow, by our tests."], "values": {"filled_shells": {"Ga 4s": {"electrons_per_atom": 1.0, "centre_eV": -6.77, "lower_mark_eV": -13.6, "upper_mark_eV": -1.9}, "Ga 4p": {"electrons_per_atom": 1.7, "centre_eV": null, "lower_mark_eV": null, "upper_mark_eV": -1.3}, "Rh 4d": {"electrons_per_atom": 7.8, "centre_eV": -2.24, "lower_mark_eV": -4.8, "upper_mark_eV": -0.4}, "S 3p": {"electrons_per_atom": 4.7, "centre_eV": -2.94, "lower_mark_eV": -5.1, "upper_mark_eV": -0.6}}, "shares_within_0.3_eV_of_the_valence_band_top_percent": {"S 3p": 52, "Rh 4d": 45, "Ga 4p": 1, "the rest": 2}, "shares_within_0.3_eV_of_the_conduction_band_bottom_percent": {"Rh 4d": 45, "S 3p": 31, "Ga 4s": 1, "the rest": 23}, "shares_of_the_highest_filled_state_percent": {"S 3p": 68, "Rh 4d": 30, "the rest": 2}, "shares_of_the_lowest_empty_state_percent": {"Rh 4d": 47, "S 3p": 28, "Ga 4s": 1, "the rest": 24}}, "structure": {"cell": {"a": 7.207, "c": 19.038}, "sites": [["Na", "3a", 0, 0, 0], ["Na", "9e", 0.5, 0, 0], ["Ga", "3b", 0, 0, 0.5], ["Rh", "9d", 0.5, 0, 0.5], ["S", "6c", 0, 0, 0.2295], ["S", "18h", 0.1632, 0.8368, 0.1012]], "relaxed_in": "r²SCAN", "starting_structure": "a calculated one from the Alexandria database"}, "ground_state": {"method": "r²SCAN", "program": "our DFT code", "energy_above_hull_meV_per_atom": 23, "magnetic_order": "none"}, "notes_on_the_results": {"notes": ["Part of Ga 4p lies far down, among the s bands, which pull its lower mark down to −13.1 eV, and can pull its centre too, which comes out at −7.04 eV, so neither is given as a value."]}, "run_times": {"this_property": ["Our DFT code, r²SCAN single point with density of states (16 atoms, 5×5×5 k-mesh, 10×10×10 k-mesh for the density of states): 21 s on 16 vCPUs (Intel Xeon)."]}}